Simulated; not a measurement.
{"formula": "Sr3Al3NbSi2O14", "space_group": "P321", "property": "dielectric response", "method": {"name": "r²SCAN perturbation theory, at 0 K", "program": "dft", "known_error": "In our tests against measurements, in r²SCAN, electronic permittivities under 5, in transition metals' compounds, were typically 10% off (4 crystals), and static ones under 20 were 4% off (85, mostly measured at room temperature)."}, "notes": ["The indices and the reflectance, at normal incidence, hold well below the gap and above the vibrations, and the polarisability is by Clausius and Mossotti's relation. A single permittivity is a mean over directions, and the single index and the reflectance follow from the mean electronic permittivity. The principal indices are listed lowest first, and the birefringence is their spread.", "Tensors have x along a and y in the plane of a and b, and a Born tensor is that of the atom at its site's listed position, with a row for each direction of the field. An element's sites are numbered in the structure's order.", "The listed frequencies are harmonic, at Γ and transverse, with each degenerate set given once. Stability away from Γ wasn't calculated.", "The static permittivity is for a cell that keeps its shape, so it leaves out any part from a piezoelectric strain.", "The remaining notes are on the crystal's structure and ground state.", "In a wide-gap oxide of Ti, V, Nb, Ta, Mo or W, the gap in r²SCAN is typically 0 to 15% below the measured edge of absorption, by our tests."], "structure": {"cell": {"a": 8.229, "c": 5.009}, "sites": [["Sr", "3e", 0.426, 0, 0], ["Al", "3f", 0.7421, 0, 0.5], ["Nb", "1a", 0, 0, 0], ["Si", "2d", "1/3", "2/3", 0.4708], ["O", "2d", "1/3", "2/3", 0.7897], ["O", "6g", 0.1026, 0.2231, 0.7632], ["O", "6g", 0.1649, 0.6938, 0.3412]], "relaxed_in": "r²SCAN", "starting_structure": "a calculated one from the Materials Cloud three-dimensional crystals database, as copied in the data set Massive Atomic Diversity"}, "values": {"static_permittivity": 11.3, "electronic_permittivity": 3.11, "ionic_permittivity": 8.22, "refractive_index": 1.76, "principal_refractive_indices": [1.749, 1.749, 1.788], "birefringence": 0.039, "reflectance_below_the_gap": 0.076, "electronic_polarisability_Å3_per_formula_unit": 28.9, "static_permittivity_tensor": [[10.5, 0, 0], [0, 10.5, 0], [0, 0, 13.0]], "electronic_permittivity_tensor": [[3.06, 0, 0], [0, 3.06, 0], [0, 0, 3.2]], "born_charges_e": [{"site": "Sr", "mean": 2.5, "tensor": [[2.84, 0, 0], [0, 2.42, -0.08], [0, -0.06, 2.25]]}, {"site": "Al", "mean": 2.9, "tensor": [[3.13, 0, 0], [0, 2.32, 0.37], [0, -0.31, 3.25]]}, {"site": "Nb", "mean": 5.75, "tensor": [[5.3, 0, 0], [0, 5.3, 0], [0, 0, 6.63]]}, {"site": "Si", "mean": 3.09, "tensor": [[3.09, 0.01, 0], [-0.01, 3.09, 0], [0, 0, 3.1]]}, {"site": "O1", "mean": -1.85, "tensor": [[-1.69, 0.02, 0], [-0.02, -1.69, 0], [0, 0, -2.17]]}, {"site": "O2", "mean": -2.16, "tensor": [[-1.47, 0.07, 0.24], [0.01, -2.54, 0.85], [0.29, 0.92, -2.48]]}, {"site": "O3", "mean": -1.91, "tensor": [[-2.51, 0.26, -0.08], [0.29, -1.53, -0.08], [-0.14, -0.07, -1.68]]}], "infrared_active_frequencies_cm-1": [77, 108, 113, 124, 142, 154, 168, 189, 189, 202, 219, 270, 296, 314, 327, 338, 353, 379, 393, 436, 458, 487, 541, 567, 613, 648, 669, 712, 725, 772, 904, 928, 955, 994], "permittivity_that_each_adds": [0.91, 0.17, 0.65, 0.04, 1.39, 0.04, 0.31, 0.42, 0.09, 0.86, 0.26, 0.59, 0.16, 0.16, 0.01, 0.06, 0.0, 0.08, 0.02, 0.29, 0.49, 0.0, 0.18, 0.11, 0.02, 0.05, 0.05, 0.24, 0.27, 0.02, 0.15, 0.02, 0.05, 0.06], "other_optical_frequencies_cm-1": [133, 223, 233, 266, 459, 551, 625, 833, 926, 1000], "highest_polar_longitudinal_frequency_cm-1": 1049}, "ground_state": {"method": "r²SCAN", "program": "dft", "energy_above_hull_meV_per_atom": 0, "magnetic_order": "none"}, "notes_on_the_results": {"notes": ["Of the 8.22 that the ions add to the mean permittivity, 1.39 comes from the vibration at 142 cm⁻¹ (kinetic energy 44% O, 34% Sr and 14% Al), 0.91 from that at 77 cm⁻¹ (74% O and 18% Sr) and 0.86 from that at 202 cm⁻¹ (70% O, 14% Si and 10% Sr). The polar vibrations' mean frequency, weighted by what each adds and taken over inverse squares, is 150 cm⁻¹.", "The lowest optical vibration's kinetic energy is 74% O and 18% Sr, and the highest one's 60% O and 40% Si."]}, "run_times": {"this_property": ["r²SCAN DFPT Γ-point phonons, permittivity and Born charges with their ground state (23 atoms, 36 k-points, 36-point k-mesh for the density and further k-points of its own for the field's response): 47 s on 16 vCPUs (AMD EPYC)."]}}